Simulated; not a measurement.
{"formula": "Zr2FeNiSb2", "space_group": "R3m", "property": "large polarons", "method": {"name": "r²SCAN, by Fröhlich's model and Feynman's solution of it, from the band masses, the Born charges and the vibrations at Γ", "program": "dft", "known_error": "In our tests on six simple semiconductors and halides, the electrons' coupling lay within 20% of the value that follows from measurements in five (listed by Devreese, arXiv:cond-mat/0004497) and was half of it in CuCl (whose measured phonon we took from memory), and holes, edges of d or f bands and compounds of Pb, Bi or Po weren't tested."}, "notes": ["Spin–orbit coupling is left out. Where an edge is made of the levels of Sb, other than s levels, it can change that carrier's mass severalfold, and the other values change with the mass.", "Masses are in electron masses, at the polar phonons' energy from each band edge, and α is the Fröhlich coupling. The model leaves out short-range forces, which can trap a carrier whatever its α.", "Here k is in the reciprocal vectors of the cell that is given."], "caution": "Some of these results are doubtful; see the notes after them.", "values": {"electron_frohlich_coupling": 0.328, "electron_polaron_binding_meV": 12, "electron_polaron_mass_m_e": 0.97, "hole_frohlich_coupling": 0.364, "hole_polaron_binding_meV": 13, "hole_polaron_mass_m_e": 1.2, "mean_longitudinal_polar_phonon_meV": 36}, "structure": {"cell": {"a": 4.32, "c": 20.992}, "sites": [["Zr", "3a", 0, 0, 0], ["Zr", "3a", 0, 0, 0.4947], ["Fe", "3a", 0, 0, 0.1198], ["Ni", "3a", 0, 0, 0.6233], ["Sb", "3a", 0, 0, 0.2454], ["Sb", "3a", 0, 0, 0.7497]], "relaxed_in": "r²SCAN", "starting_structure": "a calculated one, made by putting other elements into a structure from the Materials Project or the Crystallography Open Database and relaxing it with the learned potential PET-OMat"}, "ground_state": {"method": "r²SCAN", "program": "dft", "energy_above_hull_meV_per_atom": 0, "magnetic_order": "none"}, "notes_on_the_results": {"notes": ["ε∞ is 19.01 and ε₀ is 28.5, and 1/ε∞ − 1/ε₀, as a mean over directions, is 0.0175. The longitudinal polar modes that screen most lie at about 37 meV.", "Electrons, at a point near k = (0.3, 0, 1.4): the conductivity mass is 0.92, and α uses ⟨√m⟩² = 0.93. Summed over the polar modes, α is 0.33, and with a mean phonon of 36 meV the length √(ħ/2mω) is 10.7 Å. The polaron is bound by 11.9 meV, and its mass is 0.97.", "Holes, at the zone-boundary point k = (0, 0.5, 1): the conductivity mass is 1.1, and α uses ⟨√m⟩² = 1.2. Summed over the polar modes, α is 0.36, and with a mean phonon of 36 meV the length √(ħ/2mω) is 9.6 Å. The polaron is bound by 13.2 meV, and its mass is 1.2.", "With so narrow a calculated gap, ε∞ and a light band's mass can be far off, and the polarons' values with them.", "The remaining notes are on the crystal's structure and ground state.", "Without spin–orbit coupling, a narrow gap in r²SCAN of a compound of Sb, Te, Hg or Tl can be too wide as well as too narrow."]}, "run_times": {"this_property": ["r²SCAN DFPT Γ-point phonons, permittivity and Born charges with their ground state (6 atoms, 196 k-points, further k-points of its own for the field's response): 22 s on 16 vCPUs (AMD EPYC).", "r²SCAN single point with band energies, 3 runs (6 atoms, 108 k-points): from 7 s (bands at 1 k-point) to 19 s (bands at 197 k-points) on 4 vCPUs (AMD EPYC), summing to 40 s.", "Together these used 8.5 vCPU-minutes."]}}